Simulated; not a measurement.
{"material": "amorphous In₆₂Ga₃₈ oxide", "family": "amorphous oxide semiconductors", "design": {"base": "In", "second": "Ga", "second_percent": 38, "third": null, "third_percent": 0, "fourth": null, "fourth_percent": 0}, "nominal_atomic_percent": {"Ga": 15.2, "In": 24.8, "O": 60.0}, "method": "One cell of this glass, which learned potentials quenched from the melt and DFT then relaxed. One cell's values scatter about the glass's. Springs kept the hot anions from pairing. So fast a quench leaves more disorder than a real glass has, and the composition may really crystallise or unmix. VASP then calculated the cells in r²SCAN+rVV10 at one k-point, without spin. A cell counts as relaxed if no force is over 0.15 eV/Å. A learned potential proposes how the ions follow a strain or a field, and directions in which it slides are pinned. That can leave one cell's modulus a fifth too high. The moduli are Voigt's averages, an upper bound. Neighbours are counted within 1.32 times the cation's usual distance to its three nearest anions, and their means are over the cations. The mean bond length averages each kind of bond's median. The formation energy is from the elements' crystals and molecules, whose runs had their own cutoff and k-meshes, with no correction. The electrons' responses are plain r²SCAN's. The spectrum is of independent electrons on a finer mesh, with the empty bands raised by HSE06's shift. Tauc's line is fitted where α is 30,000 to 200,000 per cm, and no gap is given where it ends well below the cells' lowest transitions. The index is at 633 nm, from ε∞ in a finite field, with that spectrum's dispersion.", "check_against_measurements": {"summary": "Against measurements on dense films and bulk glasses of oxides and oxynitrides, this method's mean error, and its root-mean-square error in a change, were: density 1% low and 5% (45 cases); Young's modulus 18% low and 21% (29 cases); index 1% high and 3% (34 cases); dielectric constant κ 3% low and 37% (76 cases); Tauc gap 13% low and 23% (31 cases, and 1 with no value). Over amorphous materials of all sorts, they were 1% high and 2% for 50 bond lengths, and 1% high and 13% for 53 coordination numbers. No formation energy or thermal conductivity was compared.", "properties": {"density": {"bar": "met", "least_change_taken_as_resolved": "12%"}, "Young's modulus": {"bar": "missed, with an error in a change of 21% (23% among films), against a bar of 11% and 64% for predicting no change", "least_change_taken_as_resolved": "26%"}, "refractive index": {"bar": "missed, with an error in a change of 4.1% among films, against a bar of 3.5% and 19% for predicting no change", "least_change_taken_as_resolved": "7%"}, "dielectric constant κ": {"bar": "missed, with an error in a change of 37% (45% among films), against a bar of 15% and 90% for predicting no change", "least_change_taken_as_resolved": "57%"}, "mean bond length": {"bar": "missed, with an error in a change of 2.7% among films, against a bar of 2% and 22% for predicting no change", "least_change_taken_as_resolved": "4%"}, "mean coordination number": {"bar": "missed, with an error in a change of 13% (15% among films), against a bar of 10% and 69% for predicting no change", "least_change_taken_as_resolved": "17%"}}}, "atoms_in_the_cell": {"Ga": 15, "In": 25, "O": 60}, "density_g_per_cm3": 6.304, "youngs_modulus_gpa": 111.625, "mean_coordination": 5.075, "mean_bond_length_angstrom": 2.065, "formation_energy_ev_per_atom": -1.877, "bulk_modulus_gpa": 111.108, "shear_modulus_gpa": 41.884, "failures": [], "structure_from_the_learned_potential": {"cubic_cell_side_angstrom": 10.895, "positions_angstrom": {"Ga": [[0.246, 1.807, 0.054], [10.476, 9.938, 2.011], [3.916, 4.825, 3.965], [1.383, 2.759, 7.995], [10.511, 7.054, 0.356], [8.118, 8.439, 8.352], [7.183, 0.486, 9.411], [4.149, 1.567, 9.044], [8.599, 10.425, 4.455], [2.064, 10.195, 9.924], [1.535, 5.233, 6.05], [5.456, 8.313, 2.772], [8.284, 1.348, 1.556], [3.745, 5.991, 8.648], [6.567, 3.858, 1.086]], "In": [[6.618, 3.879, 8.467], [3.215, 3.967, 0.453], [10.276, 0.126, 8.015], [7.137, 3.608, 4.277], [9.671, 4.41, 9.929], [5.02, 9.288, 8.82], [0.559, 7.611, 8.083], [5.409, 10.018, 5.434], [2.672, 9.689, 2.635], [0.025, 7.892, 4.769], [6.076, 6.754, 6.18], [9.043, 5.314, 6.513], [4.316, 2.721, 5.972], [4.884, 0.617, 1.127], [7.595, 9.32, 0.853], [9.527, 3.913, 2.359], [1.033, 5.585, 2.714], [10.76, 2.357, 5.237], [1.764, 1.991, 2.676], [2.228, 10.81, 5.908], [3.122, 7.693, 5.655], [8.078, 6.947, 3.487], [2.943, 7.529, 0.265], [7.889, 1.655, 6.494], [6.332, 6.456, 10.766]], "O": [[2.865, 4.073, 5.341], [2.479, 6.364, 7.321], [2.999, 9.77, 0.547], [5.752, 10.496, 10.359], [7.493, 5.624, 5.039], [0.741, 9.261, 3.279], [10.774, 6.434, 6.436], [6.352, 3.102, 6.416], [10.131, 5.295, 0.927], [8.989, 8.626, 4.572], [3.458, 0.76, 2.631], [2.74, 5.545, 10.097], [10.034, 6.243, 3.541], [1.711, 6.463, 4.571], [8.585, 1.25, 8.378], [8.633, 4.162, 8.148], [8.928, 3.343, 5.556], [9.841, 9.034, 8.134], [10.354, 6.486, 9.504], [6.526, 2.049, 1.232], [8.795, 10.594, 2.591], [4.183, 0.683, 6.204], [4.514, 6.308, 4.855], [1.43, 2.998, 0.928], [3.795, 7.839, 2.241], [0.555, 3.823, 6.713], [0.566, 0.316, 9.792], [1.208, 7.114, 1.294], [3.25, 2.84, 8.005], [4.802, 8.439, 6.869], [9.68, 8.577, 1.012], [7.537, 4.716, 2.44], [0.451, 0.592, 1.563], [0.302, 3.008, 9.43], [5.973, 9.984, 2.149], [6.851, 7.427, 1.797], [5.978, 1.905, 8.866], [3.862, 2.046, 10.786], [9.468, 2.592, 0.618], [0.98, 1.133, 7.158], [7.801, 6.987, 7.312], [5.306, 5.412, 7.896], [3.487, 9.484, 4.601], [0.372, 3.604, 3.487], [5.097, 3.397, 4.003], [7.485, 8.01, 10.057], [7.392, 4.605, 10.417], [1.85, 8.418, 9.466], [5.112, 4.919, 0.725], [6.956, 9.916, 8.07], [8.292, 0.195, 0.025], [6.277, 8.28, 4.433], [1.4, 1.195, 4.515], [9.61, 0.519, 5.727], [3.431, 10.755, 8.747], [1.353, 8.878, 6.305], [7.036, 0.307, 5.101], [2.901, 4.68, 2.458], [8.49, 2.265, 3.206], [4.62, 7.418, 9.764]]}}, "structure_relaxed_by_dft": {"cubic_cell_side_angstrom": 10.87, "positions_angstrom": {"Ga": [[0.242, 1.797, 0.067], [10.457, 9.914, 2.01], [3.9, 4.823, 3.938], [1.383, 2.773, 7.981], [10.485, 7.04, 0.345], [8.095, 8.407, 8.325], [7.167, 0.479, 9.376], [4.14, 1.556, 8.992], [8.581, 10.405, 4.444], [2.058, 10.177, 9.911], [1.522, 5.229, 6.025], [5.432, 8.292, 2.791], [8.253, 1.336, 1.544], [3.73, 5.979, 8.621], [6.541, 3.841, 1.082]], "In": [[6.613, 3.875, 8.448], [3.191, 3.95, 0.429], [10.261, 0.115, 7.991], [7.113, 3.587, 4.264], [9.649, 4.401, 9.905], [4.996, 9.258, 8.795], [0.571, 7.591, 8.061], [5.424, 9.998, 5.463], [2.658, 9.696, 2.645], [0.02, 7.874, 4.768], [6.06, 6.722, 6.164], [9.034, 5.28, 6.486], [4.309, 2.73, 5.955], [4.85, 0.598, 1.111], [7.574, 9.289, 0.859], [9.505, 3.897, 2.36], [1.022, 5.582, 2.692], [10.744, 2.344, 5.226], [1.793, 2.028, 2.699], [2.256, 10.795, 5.939], [3.114, 7.687, 5.621], [8.052, 6.918, 3.479], [2.947, 7.509, 0.278], [7.874, 1.656, 6.487], [6.316, 6.439, 10.75]], "O": [[2.85, 4.067, 5.319], [2.465, 6.362, 7.295], [3.024, 9.771, 0.552], [5.726, 10.475, 10.314], [7.467, 5.594, 5.024], [0.734, 9.242, 3.298], [10.747, 6.424, 6.416], [6.341, 3.107, 6.39], [10.126, 5.282, 0.933], [8.965, 8.602, 4.554], [3.465, 0.783, 2.639], [2.709, 5.537, 10.069], [10.001, 6.204, 3.553], [1.711, 6.461, 4.541], [8.579, 1.246, 8.363], [8.623, 4.134, 8.123], [8.912, 3.322, 5.536], [9.821, 9.0, 8.1], [10.316, 6.466, 9.465], [6.494, 2.026, 1.213], [8.768, 10.567, 2.575], [4.21, 0.696, 6.23], [4.512, 6.309, 4.816], [1.414, 3.0, 0.937], [3.764, 7.822, 2.255], [0.534, 3.821, 6.695], [0.533, 0.292, 9.795], [1.204, 7.13, 1.297], [3.256, 2.87, 7.978], [4.779, 8.399, 6.86], [9.644, 8.55, 1.019], [7.514, 4.71, 2.432], [0.479, 0.592, 1.588], [0.309, 3.011, 9.421], [5.952, 9.955, 2.136], [6.822, 7.396, 1.797], [5.973, 1.9, 8.826], [3.832, 2.029, 10.741], [9.433, 2.584, 0.61], [1.0, 1.132, 7.17], [7.778, 6.937, 7.303], [5.279, 5.376, 7.852], [3.506, 9.487, 4.599], [0.375, 3.598, 3.493], [5.076, 3.383, 3.973], [7.457, 7.994, 10.032], [7.381, 4.599, 10.39], [1.84, 8.391, 9.47], [5.082, 4.903, 0.704], [6.93, 9.89, 8.005], [8.281, 0.178, 0.009], [6.284, 8.264, 4.446], [1.442, 1.205, 4.536], [9.605, 0.504, 5.722], [3.396, 10.72, 8.687], [1.356, 8.869, 6.307], [7.017, 0.331, 5.068], [2.882, 4.658, 2.434], [8.462, 2.251, 3.201], [4.611, 7.39, 9.739]]}}, "run_times": ["melt and quench on the learned potential PET-MAD-S 1.6 (with VASP's single points, to correct its pressure), 6 runs (100 atoms): 2,016 to 4,928 s each on 16 vCPUs (AMD EPYC, Intel Xeon).", "r²SCAN+rVV10 relaxation in VASP, 6 runs (100 atoms): 4,322 to 8,915 s each on 16 vCPUs (AMD EPYC, Intel Xeon).", "r²SCAN response to a field in VASP, 4 runs (100 atoms): 1,693 to 4,573 s each on 16 vCPUs (AMD EPYC).", "r²SCAN+rVV10 force constants in VASP, 4 runs (100 atoms): 1,136 to 2,295 s each on 16 vCPUs (AMD EPYC, Intel Xeon).", "r²SCAN+rVV10 elastic constants in VASP, 6 runs (100 atoms): 2,538 to 3,469 s each on 16 vCPUs (AMD EPYC, Intel Xeon).", "HSE06 levels in VASP, 4 runs (100 atoms): 227 to 385 s each on 16 vCPUs (AMD EPYC, Intel Xeon).", "r²SCAN optical spectrum in VASP, 4 runs (100 atoms): 1,507 to 2,695 s each on 16 vCPUs (AMD EPYC, Intel Xeon)."]}